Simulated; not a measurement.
{"formula": "Cs4UGe8O20", "space_group": "P2_1/c", "property": "electric field gradients and quadrupole couplings", "method": {"name": "r²SCAN+U (U = 1 eV on uranium)", "program": "dft", "known_error": "In our tests on 74 crystals, none a known magnet or with a U, 83 quadrupole couplings lay typically 10% from the measured ones, but small ones can be far off, and in four salts with nearly degenerate d orbitals Fe's Mössbauer splittings were mostly 1.6 to 3 times too large."}, "notes": ["The gradients are for atoms at rest. Vzz is the tensor's principal value of largest size. A coupling is the size of eQVzz/h, for the isotope's tabulated quadrupole moment Q (Stone, IAEA, INDC(NDS)-0833, 2021). A site's number counts its element's sites in the structure's order.", "Spin–orbit coupling is left out, which can move the gradients at and beside U. In our tests it moved some heavy elements' by next to nothing, and Bi's in Bi₂Se₃ by over half.", "The gradients are those of the magnetic state, whose order, uneven filling of the orbitals or slight distortion can give a site a gradient or an asymmetry that the structure's symmetry forbids. Where it makes a site's atoms differ, the largest is given. An NQR line leaves out the hyperfine field of that order, which would split it.", "The remaining notes are on the crystal's structure and ground state.", "The ground state's moments on uranium are the spins alone, without the orbital moments that spin–orbit coupling brings. The real moments on uranium, and their order, may be quite different, or they may vanish.", "In our tests on UO₂, CeO₂ and CeF₃, the gap in r²SCAN+U was about 1 to 3 eV too narrow (against the measured gaps in Chen and Kaltsoyannis, J. Phys. Chem. C 126, 11426, 2022; Lukens et al., Chemical Science, 2023; and Itoh et al., Journal of Luminescence, 2009).", "With spin–orbit coupling a gap in r²SCAN+U is usually too narrow, so it needn't be nearer the real one than the gap without.", "r²SCAN+U can choose the wrong magnetic order, or give one to a crystal that really has none."], "caution": "Some of these results are doubtful; see the notes after them.", "structure": {"cell": {"a": 7.483, "b": 12.467, "c": 14.342, "beta": 121.3}, "sites": [["Cs", "4e", 0.3079, 0.0581, 0.8223], ["Cs", "4e", 0.335, 0.0776, 0.3309], ["U", "2a", 0, 0, 0], ["Ge", "4e", 0.036, 0.608, 0.003], ["Ge", "4e", 0.2057, 0.7297, 0.4012], ["Ge", "4e", 0.2457, 0.7235, 0.6956], ["Ge", "4e", 0.3568, 0.2372, 0.0743], ["O", "4e", 0.0669, 0.6531, 0.8913], ["O", "4e", 0.1357, 0.6106, 0.4335], ["O", "4e", 0.1436, 0.1878, 0.478], ["O", "4e", 0.1297, 0.5991, 0.6527], ["O", "4e", 0.1467, 0.7041, 0.2656], ["O", "4e", 0.1661, 0.0056, 0.5873], ["O", "4e", 0.2583, 0.6994, 0.0984], ["O", "4e", 0.2979, 0.1051, 0.0817], ["O", "4e", 0.479, 0.7505, 0.981], ["O", "4e", 0.4841, 0.1996, 0.7035]], "relaxed_in": "r²SCAN+U (U = 1 eV on uranium)", "starting_structure": "a measured one from the Crystallography Open Database"}, "values": {"sites": {"Cs1": {"Vzz_1e21_V_per_m2": -5.64, "asymmetry": 0.2, "isotope": "133Cs", "quadrupole_coupling_size_MHz": 0.468, "highest_NQR_line_MHz": 0.1}, "Cs2": {"Vzz_1e21_V_per_m2": 11.3, "asymmetry": 0.57, "isotope": "133Cs", "quadrupole_coupling_size_MHz": 0.938, "highest_NQR_line_MHz": 0.194}, "U": {"Vzz_1e21_V_per_m2": null}, "Ge1": {"Vzz_1e21_V_per_m2": -5.62, "asymmetry": 0.97, "isotope": "73Ge", "quadrupole_coupling_size_MHz": 26.6, "highest_NQR_line_MHz": 4.08}, "Ge2": {"Vzz_1e21_V_per_m2": 7.18, "asymmetry": 0.77, "isotope": "73Ge", "quadrupole_coupling_size_MHz": 34.0, "highest_NQR_line_MHz": 5.39}, "Ge3": {"Vzz_1e21_V_per_m2": 8.56, "asymmetry": 0.65, "isotope": "73Ge", "quadrupole_coupling_size_MHz": 40.6, "highest_NQR_line_MHz": 6.52}, "Ge4": {"Vzz_1e21_V_per_m2": -6.53, "asymmetry": 0.81, "isotope": "73Ge", "quadrupole_coupling_size_MHz": 31.0, "highest_NQR_line_MHz": 4.87}, "O1": {"Vzz_1e21_V_per_m2": 10.6, "asymmetry": 0.47, "Vzz_axis": "at 23° to its shortest bond (to Ge)", "isotope": "17O", "quadrupole_coupling_size_MHz": 6.54, "highest_NQR_line_MHz": 1.89}, "O2": {"Vzz_1e21_V_per_m2": 9.3, "asymmetry": 0.09, "Vzz_axis": "towards a neighbouring Ge", "isotope": "17O", "quadrupole_coupling_size_MHz": 5.75, "highest_NQR_line_MHz": 1.72}, "O3": {"Vzz_1e21_V_per_m2": 11.2, "asymmetry": 0.79, "Vzz_axis": "at 20° to its shortest bond (to Ge)", "isotope": "17O", "quadrupole_coupling_size_MHz": 6.91, "highest_NQR_line_MHz": 1.89}, "O4": {"Vzz_1e21_V_per_m2": 9.23, "asymmetry": 0.05, "Vzz_axis": "towards a neighbouring Ge", "isotope": "17O", "quadrupole_coupling_size_MHz": 5.72, "highest_NQR_line_MHz": 1.71}, "O5": {"Vzz_1e21_V_per_m2": 10.7, "asymmetry": 0.62, "Vzz_axis": "at 27° to its shortest bond (to Ge)", "isotope": "17O", "quadrupole_coupling_size_MHz": 6.62, "highest_NQR_line_MHz": 1.86}, "O6": {"Vzz_1e21_V_per_m2": 7.94, "asymmetry": 0.67, "Vzz_axis": "at 29° to its shortest bond (to Ge)", "isotope": "17O", "quadrupole_coupling_size_MHz": 4.92, "highest_NQR_line_MHz": 1.37}, "O7": {"Vzz_1e21_V_per_m2": 10.5, "asymmetry": 0.68, "Vzz_axis": "at 17° to its shortest bond (to Ge)", "isotope": "17O", "quadrupole_coupling_size_MHz": 6.49, "highest_NQR_line_MHz": 1.81}, "O8": {"Vzz_1e21_V_per_m2": 9.55, "asymmetry": 0.06, "Vzz_axis": "towards a neighbouring Ge", "isotope": "17O", "quadrupole_coupling_size_MHz": 5.91, "highest_NQR_line_MHz": 1.77}, "O9": {"Vzz_1e21_V_per_m2": 10.4, "asymmetry": 0.67, "Vzz_axis": "at 28° to its shortest bond (to Ge)", "isotope": "17O", "quadrupole_coupling_size_MHz": 6.43, "highest_NQR_line_MHz": 1.8}, "O10": {"Vzz_1e21_V_per_m2": 10.8, "asymmetry": 0.67, "Vzz_axis": "at 26° to its shortest bond (to Ge)", "isotope": "17O", "quadrupole_coupling_size_MHz": 6.69, "highest_NQR_line_MHz": 1.87}}}, "ground_state": {"method": "r²SCAN+U", "program": "dft", "energy_above_hull_meV_per_atom": 0, "magnetic_order": "ferromagnetic", "kind_of_order_is_decided_in_this_method": false}, "notes_on_the_results": {"notes": ["In 10²¹ V/m², Vzz comes out as +9.66 (asymmetry 0.91) at U. That isn't given as a value, since the f shell may be partly filled, and this calculation can't be relied on for which of its orbitals are filled.", "By Löwdin's projections, O10's p orbital along the axis of Vzz holds 1.50 electrons, and the two across it 1.77 each on average; O3's p orbital along the axis of Vzz holds 1.50 electrons, and the two across it 1.78 each on average; O5's p orbital along the axis of Vzz holds 1.50 electrons, and the two across it 1.78 each on average. These counts move charge from anions to cations, so they compare only between sites with like neighbours, and to about 0.03 electron. In our tests such counts followed large changes of a gradient, but not always those of about 10%.", "Where the asymmetry is near 1, Vzz's sign and axis say little.", "The remaining notes are on the crystal's structure and ground state.", "The magnetic order is undecided, since the lowest states are too close to rank with confidence. The spins lie 7.5 Å or more apart and hardly couple, so they would be paramagnetic at all but the lowest temperatures.", "The electrons with a U may settle in several states, and this is the lowest that a search found in this cell.", "The ground state's band edges weren't searched for again with spin–orbit coupling, so its gap with that may be too wide."]}, "run_times": {"this_property": ["r²SCAN+U single point with electric field gradients (66 atoms, 45 k-points, spin-polarised): 10 min on 16 vCPUs (Intel Xeon).", "r²SCAN+U single point (66 atoms, 45 k-points, spin-polarised): 3.8 min on 16 vCPUs (AMD EPYC).", "Together these used 3.8 vCPU-hours."]}}